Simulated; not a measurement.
{"formula": "NaAlUO5", "space_group": "C2/c", "property": "spin–orbit splittings at the band edges", "method": {"name": "r²SCAN with spin–orbit coupling", "program": "dft", "known_error": "In our tests on 11 semiconductors with no atom heavier than tellurium, r²SCAN's split-off energies were typically 5% under the measured ones (in Carrier and Wei, arXiv:cond-mat/0403409), while its gaps are usually too narrow, and its spin splittings have had only one test against measurement (Sakano et al., arXiv:1205.3005)."}, "notes": ["The bands, and so the gap, were made self-consistent with spin–orbit coupling, with no atom moved.", "The crystal has an inversion, which with time reversal keeps every level twofold, so no band's spins are split.", "Coordinates of k are in the reciprocal axes of the conventional cell.", "The remaining notes are on the crystal's structure and ground state.", "Where empty 5f levels set the gap, that in r²SCAN can be far narrower than a hybrid functional's, and we haven't tested it against measurement.", "With spin–orbit coupling a gap in r²SCAN is usually too narrow, so it needn't be nearer the real one than the gap without."], "structure": {"cell": {"a": 6.983, "b": 9.152, "c": 7.847, "beta": 115.26}, "sites": [["Na", "4e", 0, 0.3373, 0.25], ["Al", "4e", 0, 0.6852, 0.25], ["U", "4a", 0, 0, 0], ["O", "4e", 0, 0.0843, 0.25], ["O", "8f", 0.1038, 0.2013, 0.6277], ["O", "8f", 0.1905, 0.4352, 0.907]], "relaxed_in": "r²SCAN", "starting_structure": "a calculated one from the Alexandria database"}, "values": {"r²SCAN_gap_without_the_coupling_eV": 2.29, "r²SCAN_gap_with_the_coupling_eV": 1.95, "valence_top_at": "near k = (0.39, 0, 0.04)", "conduction_bottom_at": "near k = (0.39, 0, 0.04)", "valence_spin_splitting_meV": 0, "valence_spin_splitting_coefficient_α_eV_Å": 0, "conduction_spin_splitting_meV": 0, "conduction_spin_splitting_coefficient_α_eV_Å": 0}, "ground_state": {"method": "r²SCAN", "program": "dft", "energy_above_hull_meV_per_atom": 70, "magnetic_order": "none"}, "notes_on_the_results": {"notes": ["Without the coupling, neither edge is a threefold level that lies clear of the other bands, so no split-off energy is given."]}, "run_times": {"this_property": ["r²SCAN+SOC single point with band energies (16 atoms, 45 k-points, with a search for the band edges over many further k-points): 27 s on 16 vCPUs (Intel Xeon)."]}}